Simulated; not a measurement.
{"formula": "AgCuIn2Se4", "space_group": "I-42m", "property": "lattice thermal conductivity", "of": {"temperature_K": 600}, "method": {"name": "the phonons' Boltzmann equation with three-phonon, four-phonon and isotope scattering but none by electrons, and wave-like tunnelling between branches, on forces from r²SCAN+rVV10", "program": "The DFT code, phono3py 4.13 and FourPhonon 1.3, with our own scripts for the force constants", "known_error": "In our tests near 300 K, some in PBEsol, crystals that were too anharmonic for this method or had imaginary modes came out at 0.3 to 4 times the measured value."}, "notes": ["Ag and Cu are ordered here on sites with like surroundings, over which a real sample may mix them at random. The conductivity is the ordered model's. Scattering by disorder is left out, so the disordered alloy's may be several times lower, above all where it mixes unlike masses.", "The supercells' electrons are smeared by 0.2 eV, which weakens any anomaly that comes from the Fermi surface.", "Wavevectors q are in the reciprocal axes of the conventional cell.", "The remaining notes are on the crystal's structure and ground state.", "r²SCAN+rVV10 puts Cu's and Ag's filled d levels too high, so such a compound's gap is typically 0.6 to 1.1 eV too narrow, and can close."], "caution": "Some of these results are doubtful; see the notes after them.", "structure": {"cell": {"a": 5.921, "c": 11.774}, "sites": [["Ag", "2a", 0, 0, 0], ["Cu", "2b", 0, 0, 0.5], ["In", "4d", 0, 0.5, 0.25], ["Se", "8i", 0.2338, 0.2338, 0.3825]], "relaxed_in": "r²SCAN+rVV10", "starting_structure": "a calculated one from the Alexandria database"}, "values": {"conductivity_W_per_m_K": null}, "ground_state": {"method": "r²SCAN+rVV10", "program": "dft", "energy_above_hull_meV_per_atom": 6, "magnetic_order": "none"}, "notes_on_the_results": {"notes": ["The conductivity isn't settled, since in displacements as large as thermal motion's at 600 K the cubic forces are 33.8% of the harmonic ones, and we trust force constants of the lattice at rest only up to 30%. The fitted force constants give no imaginary phonon.", "Its phonons' widths are on average 8.9% of their frequencies, where we trust this perturbation theory only up to 8%. Without four-phonon scattering, whose calculated rates are unsure once they are so high, the mean width would be 4.9%. The solution itself came to 0.85 W/(m K), as a mean over directions. That and the figures below may be far off, and count as no values. In our tests, crystals that were too anharmonic mostly came out at 0.4 to 0.9 times their measured conductivities, but CuI at 4 times. The force constants were fitted to the forces in 140 randomly displaced supercells, without the long-range forces of Born charges, which need a gap.", "By direction, the solution came to 0.90 W/(m K) in the plane of a and b, and 0.73 along c.", "In r²SCAN+rVV10 the crystal has no gap, or one of under 0.1 eV. Heat that electrons carry, which is most of a good metal's, is left out, and so is their scattering of phonons. In our test, InAs, InSb and black phosphorus, whose calculated gaps are under 0.1 eV, came within 13% of their measured conductivities. Cu, TiC and θ-TaN came within 15% of the lattice's part in published calculations that have that scattering, but W was 4 times as high. Al was about 2 to 3.5 times as high as published even without it. TiN, HfN, TaC and NbC, which were checked for their high values, were 4 to 9 times as high as published lattice parts.", "The heat capacity is 1.59 MJ/(m³ K). In displacements as large as classical thermal motion's, the cubic forces are 34% of the harmonic ones. The strongest bonds set that figure, which says little of a loosely held atom. Over all the modes, most of which carry little heat, the phonons' widths are on average 8.9% of their frequencies, and would be 4.9% without four-phonon scattering. Four-phonon collisions make 47% of the scattering of those that carry the heat.", "Half of the heat is carried by phonons below 25 cm⁻¹, and nine tenths below 84, in a spectrum that reaches 230 and whose widest gap runs from 138 to 162. Half is carried by free paths of over 13 nm, in modes that hold 0.70% of the heat capacity. Half is carried by phonons that are faster than 1.7 km/s, and half by those that live longer than 6.2 ps. These medians follow whichever modes still carry the heat, so more scattering can raise them.", "By frequency, in steps of 20 cm⁻¹ from zero, the shares of the heat are 42, 20, 18, 8, 6 and 3%, with 3% above 120. By branch, counted from the lowest at each wavevector, the first 6 carry 26, 24, 12, 4, 5 and 6%, and the other 18 together 23%.", "These are the 8 modes with the largest shares of the heat on this mesh of 1,210 wavevectors, each with its number of equivalent wavevectors, its frequency, speed and lifetime, and their joint share: branch 1 at q = (1/11, 0, 0), ×4, 10 cm⁻¹, 1.9 km/s, 68 ps, 4.5%; branch 3 at q = (1/11, 0, 0), ×4, 18 cm⁻¹, 3.6 km/s, 19 ps, 4.0%; branch 1 at q = (1/11, 0, 1/5), ×8, 10 cm⁻¹, 1.3 km/s, 68 ps, 3.5%; branch 2 at q = (1/11, 0, 1/5), ×8, 15 cm⁻¹, 1.9 km/s, 30 ps, 3.3%; branch 2 at q = (1/11, 0, 0), ×4, 10 cm⁻¹, 1.9 km/s, 50 ps, 3.2%; branch 3 at q = (0, 0, 1/5), ×2, 20 cm⁻¹, 3.4 km/s, 21 ps, 2.4%; branch 1 at q = (1/11, 1/11, 1/5), ×8, 14 cm⁻¹, 1.4 km/s, 41 ps, 2.4%; branch 2 at q = (1/11, 1/11, 1/5), ×8, 14 cm⁻¹, 1.5 km/s, 37 ps, 2.3%. The modes nearest Γ also stand for the longer waves that the mesh misses, so their shares, and those of the lowest frequencies, depend on the mesh. The four-phonon rates are sampled at random, so the lifetime and share of a mode that is scattered mostly that way can be far off.", "It would be 94% higher without four-phonon scattering, the same with one isotope of each element, and 1% lower by relaxation times, which treat every collision as resisting the flow. The rise without four-phonon scattering is more than those collisions' share suggests, partly since it rests on modes with little other scattering, which are sampled coarsely. Tunnelling between modes gives 20% of it, or 0.17 W/(m K), which is left out of the shares of the heat above. Our own correction for the longest sound waves, which phono3py's mesh samples poorly, gives 11% of the conductivity. In grains of 100 nm, whose walls scatter every phonon, it is 0.69 W/(m K), or 81% as much. Of the heat in those grains, tunnelling aside, half is carried below 38 cm⁻¹ and nine tenths below 92, and the lowest three branches carry 50%. With the bulk crystal's tunnelling, the conductivity within such a grain is 0.75 W/(m K) along a, 0.75 along b and 0.56 along c. Tunnelling isn't calculated again for the mean values without four-phonon scattering, with one isotope of each element and in grains, but is held at 0.17 W/(m K).", "By the fitted force constants, the lowest optical mode at Γ is 37 cm⁻¹, moving the atoms mostly perpendicular to c, with 35% of its kinetic energy on Ag, 30% on Se and 29% on In; and the lowest mode of the waves that double the cell, at the zone-boundary point q = (0, 0, 1), is 27 cm⁻¹, with 60% of its kinetic energy on Ag, 24% on Se and 16% on Cu. Under 40 cm⁻¹ the fit can be off by tens of cm⁻¹, and can hide a weak instability.", "At 600 K its phonons are strongly damped. Heat then also shifts their frequencies, which is left out, and can change the value by a third or more.", "A separate calculation of its harmonic spectrum, by frozen waves, found no imaginary mode at its own wavevectors."]}, "run_times": {"this_property": ["Drawing of randomly displaced supercells: 2 s on 4 vCPUs (AMD EPYC).", "r²SCAN+rVV10 single point, 144 runs: from 18 s (24 atoms, 32 k-points) to 1.7 min (40 atoms, 30 k-points) on 16 vCPUs, summing to 87 min.", "phono3py and FourPhonon, phonon Boltzmann transport with three-phonon scattering and randomly sampled four-phonon processes, after a fit of force constants to given forces (8 atoms, 1,210 three-phonon q-points): 3.2 min on 16 vCPUs (AMD EPYC).", "Together these used 24 vCPU-hours."]}}